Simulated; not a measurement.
{"formula": "Cr3VTe8", "space_group": "P-1", "property": "relaxed structure and formation energy", "method": {"name": "r²SCAN+rVV10", "program": "dft", "known_error": "On layered crystals in our tests, it missed measured formation enthalpies by 0.08 eV per atom and volumes by 1.9% on average. Its competing phases and elements may have used any of our builds. Put on one zero, their energies agreed within 0.13 meV per atom in nine of ten, but about one magnetic run in fifty ended in another state."}, "notes": ["The values with spin–orbit coupling rest on a further run, with no atom moved and the spins started along c. All the others leave it out.", "The hull is built from a list of measured and predicted phases of these elements, in the same method. Most of those were relaxed by a learned potential and then loosely by DFT, which in a few left the potential's cell as it was.", "In our tests the cohesive energies of 22 transition metals missed by 0.4 eV per atom on average, and a compound carries its elements' errors in proportion.", "The states at the Fermi level are averaged over about 0.1 eV.", "A label such as Cr1 counts that element's sites, in the structure's order.", "The formation energy is relative to antiferromagnetic bcc Cr, bcc V and trigonal Te.", "r²SCAN+rVV10 can give a metal moments that are too large, or that the real one lacks, and can choose the wrong order."], "values": {"formation_energy_eV_per_atom": -0.368, "energy_above_hull_meV_per_atom": 56, "cohesive_energy_eV_per_atom": 3.38, "band_gap_eV": 0.0, "states_at_fermi_level_per_eV_per_atom": 0.4, "unenhanced_sommerfeld_coefficient_mJ_per_K2_per_mol_of_atoms": 0.95, "density_g_per_cm3": 6.38, "volume_Å3_per_atom": 26.61, "magnetic_order": "ferromagnetic", "kind_of_order_is_decided_in_this_method": true, "net_moment_μB_per_formula_unit": 8.8, "formation_energy_with_spin_orbit_eV_per_atom": -0.369, "band_gap_with_spin_orbit_eV": 0.0, "states_at_fermi_level_with_spin_orbit_per_eV_per_atom": 0.42, "dimensions_of_bonding": 2, "is_polar": false, "nearest_neighbours_Å": {"V–Te": 2.62, "Cr–Te": 2.68}, "neighbours": {"Cr1, Cr2 and Cr3": "6 Te at 2.68 to 2.72 Å [CrTe₆ octahedron, angles 84 to 100°]", "V": "6 Te at 2.62 to 2.80 Å [VTe₆ octahedron, angles 81 to 103°]", "Te1 and Te6": "3 Cr at 2.69 to 2.71 Å", "Te2, Te3, Te4, Te5, Te7 and Te8": "2 Cr at 2.68 to 2.72 Å and 1 V at 2.62 to 2.80 Å"}, "shortest_distances_of_other_pairs_Å": {"Cr–V": 3.37, "Cr–Cr": 3.59}, "lowest_mixture_of_other_formulas": [{"formula": "Cr5Te8", "space_group": "C2/m", "share_of_atoms": 0.65, "formation_energy_eV_per_atom": -0.442, "structure_is_from": "the Materials Project"}, {"formula": "VTe2", "space_group": "Pa-3", "share_of_atoms": 0.25, "formation_energy_eV_per_atom": -0.547, "structure_is_by_analogy": true}, {"formula": "Te", "share_of_atoms": 0.1}], "energy_above_that_mixture_meV_per_atom": 56}, "structure": {"cell": {"a": 7.478, "b": 7.49, "c": 13.726, "alpha": 74.73, "beta": 75.2, "gamma": 60.6}, "sites": [["Cr", "2i", 0.2344, 0.2472, 0.2514], ["Cr", "2i", 0.254, 0.2673, 0.7496], ["Cr", "2i", 0.2609, 0.7444, 0.2491], ["V", "2i", 0.2391, 0.7235, 0.7502], ["Te", "2i", 0.1194, 0.6218, 0.129], ["Te", "2i", 0.12, 0.12, 0.6378], ["Te", "2i", 0.1209, 0.1182, 0.1236], ["Te", "2i", 0.1236, 0.6265, 0.6152], ["Te", "2i", 0.3775, 0.3749, 0.8828], ["Te", "2i", 0.3788, 0.8748, 0.3748], ["Te", "2i", 0.3819, 0.3696, 0.3692], ["Te", "2i", 0.3827, 0.8805, 0.8603]], "relaxed_in": "r²SCAN+rVV10", "before_relaxation": {"source": "a calculated one from the Alexandria database", "space_group": "C2/m", "cell": {"a": 13.024, "b": 7.535, "c": 7.98, "beta": 123.6}, "sites": [["Cr", "2a", 0, 0, 0], ["Cr", "4e", 0.25, 0.25, 0], ["V", "2b", 0, 0.5, 0], ["Te", "4i", 0.2487, 0, 0.2413], ["Te", "4i", 0.2501, 0, 0.7568], ["Te", "8j", 0.0009, 0.2491, 0.7566]]}}, "notes_on_the_results": {"notes": ["DFT reaches this structure both by itself and after a learned potential has taken the relaxation's first steps. No distortion of lower symmetry was looked for, except any that an order of spins or orbitals brings, so the crystal may be unstable against one.", "The crystal's relaxation began in space group C2/m with 12 atoms in the primitive cell, and didn't keep that symmetry.", "Through its 6 Te, each Cr shares edges with 4 Cr and 2 V. Through its 6 Te, V shares edges with 6 Cr.", "The strongest bonds, judged by their lengths, form layers, and the shortest contact between those is Te–Te at 3.88 Å.", "Another structure of this formula, one from Alexandria in space group C2/m, lies 9 meV per atom above the crystal."]}, "run_times": {"relaxation_and_ground_state": ["The learned potential PET-OMat, first guess at the structure, which DFT may not use (12 atoms): 8 s on 4 vCPUs (AMD EPYC).", "r²SCAN+rVV10 single point, 2 runs (12 atoms, spin-polarised): 34 s (30 k-points) and 34 s (3×3×3 k-mesh) on 4 vCPUs (AMD EPYC).", "r²SCAN+rVV10 single point, 20 runs: from 9 s (12 atoms, 144 k-points, light settings) to 2.1 min (48 atoms, 50 k-points, spin-polarised, light settings) on 16 vCPUs (AMD EPYC), summing to 18 min.", "r²SCAN+rVV10 relaxation, 15 runs (spin-polarised): from 28 s (12 atoms, 48 k-points, 5 steps) to 11 min (48 atoms, 96 k-points, 7 steps) on 16 vCPUs (AMD EPYC), summing to 54 min.", "r²SCAN+rVV10 single point with band energies (24 atoms, 168 k-points, bands at 226 k-points, spin-polarised): 4.6 min on 16 vCPUs (AMD EPYC).", "r²SCAN+rVV10 single point with density of states (24 atoms, 32 k-points, 256-point k-mesh for the density of states, spin-polarised): 91 s on 16 vCPUs (AMD EPYC).", "r²SCAN+rVV10+SOC single point with density of states (24 atoms, 32 k-points, 256-point k-mesh for the density of states): 4.5 min on 16 vCPUs (AMD EPYC).", "Together these used 22 vCPU-hours."]}}